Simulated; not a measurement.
{"formula": "La6In5Ga", "space_group": "Cmmm", "property": "relaxed structure and formation energy", "method": {"name": "r²SCAN", "program": "dft", "known_error": "On alloys and other crystals with few anions or none in our tests, it missed measured formation enthalpies by 0.05 eV per atom and volumes by 1.5% on average. Its competing phases and elements may have used any of our builds. Put on one zero, their energies agreed within 0.13 meV per atom in nine of ten, but about one magnetic run in fifty ended in another state."}, "notes": ["A learned potential took the relaxation's first steps, and DFT finished it. No distortion of lower symmetry was looked for, except any that an order of spins or orbitals brings, so the crystal may be unstable against one.", "The hull is built from a list of measured and predicted phases of these elements, in the same method. Most of those were relaxed by a learned potential and then loosely by DFT, which in a few left the potential's cell as it was.", "The states at the Fermi level are averaged over about 0.1 eV.", "A label such as La1 counts that element's sites, in the structure's order.", "The formation energy is relative to double hcp La, tetragonal In and α-Ga.", "Our list of phases has no other structure of this formula, so none was compared."], "values": {"formation_energy_eV_per_atom": -0.63, "energy_above_hull_meV_per_atom": 35, "cohesive_energy_eV_per_atom": 3.83, "band_gap_eV": 0.0, "states_at_fermi_level_per_eV_per_atom": 0.44, "unenhanced_sommerfeld_coefficient_mJ_per_K2_per_mol_of_atoms": 1.03, "density_g_per_cm3": 6.74, "volume_Å3_per_atom": 30.31, "magnetic_order": "none", "dimensions_of_bonding": 3, "is_polar": false, "nearest_neighbours_Å": {"La–Ga": 3.33, "La–In": 3.35}, "neighbours": {"La1": "2 Ga at 3.37 Å, 6 In (2 at 3.42, 2 at 3.44 and 2 at 3.47 Å) and 6 La (1 at 3.79, 4 at 3.88 and 1 at 4.04 Å)", "La2": "1 Ga at 3.33 Å, 7 In at 3.35 to 3.45 Å and 6 La at 3.87 to 4.04 Å", "In1": "8 La (4 at 3.35 and 4 at 3.44 Å)", "In2": "8 La (4 at 3.42, 2 at 3.45 and 2 at 3.47 Å)", "In3": "8 La (4 at 3.39, 2 at 3.40 and 2 at 3.42 Å)", "Ga": "8 La (4 at 3.33 and 4 at 3.37 Å) [cube]"}, "shortest_distances_of_other_pairs_Å": {"In–In": 3.84, "In–Ga": 3.92}, "lowest_mixture_of_other_formulas": [{"formula": "LaIn", "space_group": "I4/mmm", "share_of_atoms": 0.833, "formation_energy_eV_per_atom": -0.66, "structure_is_from": "our own calculations"}, {"formula": "LaGa", "space_group": "Cmcm", "share_of_atoms": 0.167, "formation_energy_eV_per_atom": -0.69, "structure_is_from": "the Materials Project"}], "energy_above_that_mixture_meV_per_atom": 35}, "structure": {"cell": {"a": 5.565, "b": 16.69, "c": 7.832}, "sites": [["La", "4k", 0, 0, 0.2579], ["La", "8n", 0, 0.3379, 0.253], ["In", "2b", 0.5, 0, 0], ["In", "4i", 0, 0.1688, 0], ["In", "4j", 0, 0.1706, 0.5], ["Ga", "2c", 0.5, 0, 0.5]], "relaxed_in": "r²SCAN", "before_relaxation": {"source": "a calculated one from the Alexandria database", "space_group": "Cmmm", "cell": {"a": 5.557, "b": 16.693, "c": 7.842}, "sites": [["La", "4k", 0, 0, 0.2578], ["La", "8n", 0, 0.3376, 0.2534], ["In", "2b", 0.5, 0, 0], ["In", "4i", 0, 0.1686, 0], ["In", "4j", 0, 0.1702, 0.5], ["Ga", "2c", 0.5, 0, 0.5]]}}, "notes_on_the_results": {"notes": ["The relaxed crystal is itself among the listed phases, one from Alexandria.", "No lower state came from starting with parallel spins."]}, "run_times": {"relaxation_and_ground_state": ["The learned potential PET-MAD, first guess at the structure, which DFT may not use (12 atoms): 12 s on 4 vCPUs (AMD EPYC).", "r²SCAN single point, 2 runs (12 atoms): 18 s (120 k-points, light settings) and 30 s (24 k-points, spin-polarised) on 4 vCPUs (AMD EPYC).", "r²SCAN single point, 3 runs (12 atoms): from 11 s (120 k-points, spin-polarised, light settings) to 13 s (300 k-points) on 16 vCPUs (AMD EPYC), summing to 37 s.", "r²SCAN relaxation (12 atoms, 120 k-points, 4 steps): 13 s on 16 vCPUs (AMD EPYC).", "r²SCAN single point with band energies (12 atoms, 144 k-points, bands at 124 k-points): 22 s on 16 vCPUs (AMD EPYC).", "Together these used 23 vCPU-minutes."]}}